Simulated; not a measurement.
{"subject": "In₂O₃ with Lu on 1.56% of the In sites (4.8×10²⁰ cm⁻³)", "series": ["Dopants on 1.56% of the In sites of In₂O₃ (4.8×10²⁰ cm⁻³)", "Lu on In in In₂O₃"], "host": {"name": "In₂O₃", "space_group": "Ia-3", "conventional_vectors_ang": {"a": [0.0, 0.0, -10.157], "b": [0.0, 10.157, 0.0], "c": [10.157, 0.0, 0.0]}, "about": "Its lattice was relaxed beforehand in our DFT code, with r²SCAN.", "conduction_edge_at": "Γ", "valence_edge_at": "0.19 of the way from Γ to H"}, "cell": {"about": "One neutral dopant in a periodic cell with the undoped lattice, so the dopants form an ordered array, all of them substitutional, with no pairs, clusters or compensating defects. It doesn't show whether so much can be dissolved, or how much of it would be active in a real sample. In particular, one neutral dopant can't form a negative DX centre by taking another's electron.", "formula": "In63O96Lu", "nearest_dopants_apart_ang": 14.4, "vectors_ang": [[0.0, 10.157, 10.157], [10.157, 0.0, 10.157], [10.157, 10.157, 0.0]]}, "structure": {"method": "r²SCAN in VASP 6.6.1 (our patched build), on a k-mesh of 3×3×3, through Γ, with our own optimiser. PBEsol first relaxed 12 starts with no symmetry in a cell of 80 atoms: the dopant on each of the 2 distinct sites, and on the best one or two, with its neighbours moved out or in, with a bond broken in either of two ways, and shaken. r²SCAN then relaxed the lowest few there, each with the symmetry that it nearly had, and the best once more with no symmetry and a bond stretched. The lowest, and up to three others that might be lower at this concentration, were then relaxed in this cell. A form with less symmetry is taken only if it's lower by about 0.03 eV. In r²SCAN, a dopant whose valence differs from the replaced atom's began with a moment, and unless one is given lost it, or was lower without it. A hybrid's own relaxation, which wasn't run, might trap a carrier that this leaves free.", "site": "In 24d, beside 6 O", "point_group": "2", "keeps_the_site's_symmetry": true, "dopant's_move_ang": 0.0, "bonds_ang": ["O 2.153", "O 2.153", "O 2.198", "O 2.198", "O 2.254", "O 2.254"], "the_replaced_atom's_bonds_ang": ["O 2.135", "O 2.135", "O 2.205", "O 2.205", "O 2.228", "O 2.228"], "atoms_near_the_dopant_ang": ["Lu 0.000 0.000 0.000", "O -1.562 0.970 1.121", "O -1.562 -0.970 -1.121", "O 0.772 1.336 -1.565", "O 0.772 -1.337 1.565", "O 1.226 -1.450 -1.214", "O 1.226 1.450 1.214", "In 2.197 0.008 2.544", "In 2.197 -0.008 -2.544", "In 2.199 -2.548 0.337", "In 2.199 2.548 -0.337", "In -0.350 -2.203 -2.549", "In -0.350 2.203 2.549", "O 3.529 0.967 -1.113", "O 3.529 -0.967 1.113", "In -0.341 2.878 -2.541", "In -0.341 -2.878 2.541", "In -2.896 -0.010 -2.544", "In -2.896 0.010 2.544", "In -2.894 -2.538 -0.350", "In -2.894 2.538 0.350", "O -1.462 1.337 -3.506", "O -1.462 -1.338 3.506", "O 0.851 -0.969 -3.969", "O 0.851 0.969 3.968"], "other_forms": [{"energy_over_it_eV": 0.08, "site": "In 8b, beside 6 O", "point_group": "-3", "keeps_the_site's_symmetry": true, "dopant's_move_ang": 0.0, "bonds_ang": ["O 2.201", "O 2.201", "O 2.201", "O 2.201", "O 2.201", "O 2.201"]}], "notes": ["Another site or form lies close, and the other methods might prefer it."]}, "lattice_strain": {"method": "r²SCAN in VASP 6.6.1 (our patched build): the doped cell's stress, less the undoped cell's and corrected for the plane waves' cutoff and the forces left on its atoms, over the host's stiffness. This is the strain that would free the cell, to first order, averaged over the dopant's orientations. It includes the free carriers' own effect. The bands below are at the undoped lattice, and the gap's further change is the undoped host's under this strain, in r²SCAN.", "known_error": "Against measured lattices, for 17 dopants in Si, Ge, diamond, GaAs, GaSb and two oxides, the median error in the strain over the dopants' density was 0.25 Å³, or 9%, with every sign right, which passed our check. In those oxides, Nb's in SrTiO₃ was 1% too large, and Sn's in In₂O₃ 37% too small. It has no layered host.", "mean_linear_strain_percent": 0.021, "linear_strain_over_the_dopants'_density_ang3": 0.45, "gap's_further_change_eV": -0.004}, "bands": {"method": "Each method is a self-consistent run in VASP 6.6.1 (our patched build) on the structure above, with a Gaussian smearing of 0.08 eV and no spin–orbit coupling. Our own script unfolds its orbitals by projecting them on the host's Bloch states. A doped cell's band edge is where most of the weight of the host's edge state has gone, so the dopant's own states may lie in the gap beyond it. Where the dopant splits degenerate states, an edge or valley is the mean of those that fold onto one k-point of the cell. Changes are from the same cell with no dopant, and an edge's own shift is against the mean potential at the cores of the host's atoms beyond the dopant's neighbours. A share on an atom is that of the weight within all the atoms' spheres. Carriers count as free where over half of their orbital (or 35%, if that gives a whole number of them) lies on the host's few states nearest the edge, or nearly all on its nearest dozen, and the edge itself holds some. Two filled orbitals that share one such state evenly count as one. The plane waves reach 430 eV, with the PAW files In_d_GW, Lu_3 and O_GW. The array folds host states near the conduction edge onto each other, and the dopant's self-consistent potential mixes them. The scattering potential is the root-mean-square matrix element between those that first become nearly level, about 0.99 eV from the edge and 0.54 Å⁻¹ apart, times the cell's volume. Where a second band is nearly level at the same wavevector, the mean includes the element with it too, which may be zero by symmetry. In the Born approximation the rate of scattering between them goes as its square. It isn't a mobility, and says nothing of scattering between other states. It's left out where the dopant mixes them strongly with further levels.", "known_error": "For 11 isovalent dopants in tetrahedral hosts and In₂O₃, HSE06's change of gap, with the lattice free, always had the measured sign, and a median error of 0.02 eV, or 18% (15 to 34% in the meta-GGAs). It missed our check on the differences between one host's dopants. In our tests on F in ZnO and Al in Si, a cutoff of 620 eV with finer grids moved the meta-GGAs' change of gap, Fermi level and mass by at most 1%. For Al in 54 atoms of Si, a finer k-mesh moved HSE06's by 3%, 1% and under 1%. The array's shape matters. For 147 dopants in two shapes of cell, scaled to one concentration, r²SCAN's change of gap differed by a median of 0.012 eV (28% of it), and for one in ten by over 0.04 eV, or more than its own size. ", "r²SCAN, a meta-GGA": {"k_mesh": "3×3×3, through Γ", "spin": "It was run without spin.", "outcome": "It gives no free carriers.", "undoped_gap_eV": 1.647, "gap_change_eV": 0.048, "conduction_edge": {"shift_eV": 0.042, "weight_kept_percent": 99, "on_the_dopant_percent": 0.5}, "valence_edge": {"shift_eV": -0.005, "weight_kept_percent": 98, "on_the_dopant_percent": 0.1}, "gap_between_the_cell's_filled_and_empty_bands_at_the_k_points_run_eV": 1.69, "conduction_band_at_the_level_that_one_electron_for_each_dopant_would_reach": {"slope_over_the_undoped_band's": 0.99, "with_only_the_seven_nearest_put_down_to_the_array": 0.99, "with_the_array's_own_slowing": 0.99, "weight_kept_percent": 99, "on_the_dopant_percent": 0.3, "on_the_replaced_atom_when_undoped_percent": 0.9}, "scattering_potential_for_electrons_eV_ang3": 53.0}, "TASK, a meta-GGA made for band gaps": {"k_mesh": "3×3×3, through Γ", "spin": "It was run without spin.", "outcome": "It gives no free carriers.", "undoped_gap_eV": 2.666, "gap_change_eV": 0.048, "conduction_edge": {"shift_eV": 0.042, "weight_kept_percent": 99, "on_the_dopant_percent": 0.4}, "valence_edge": {"shift_eV": -0.006, "weight_kept_percent": 98, "on_the_dopant_percent": 0.1}, "gap_between_the_cell's_filled_and_empty_bands_at_the_k_points_run_eV": 2.71, "conduction_band_at_the_level_that_one_electron_for_each_dopant_would_reach": {"slope_over_the_undoped_band's": 0.99, "with_only_the_seven_nearest_put_down_to_the_array": 0.99, "with_the_array's_own_slowing": 0.99, "weight_kept_percent": 99, "on_the_dopant_percent": 0.3, "on_the_replaced_atom_when_undoped_percent": 0.9}, "scattering_potential_for_electrons_eV_ang3": 61.0}, "LAK, a meta-GGA made for gaps and bonding": {"k_mesh": "3×3×3, through Γ", "spin": "It was run without spin.", "outcome": "It gives no free carriers.", "undoped_gap_eV": 1.917, "gap_change_eV": 0.045, "conduction_edge": {"shift_eV": 0.04, "weight_kept_percent": 99, "on_the_dopant_percent": 0.5}, "valence_edge": {"shift_eV": -0.005, "weight_kept_percent": 98, "on_the_dopant_percent": 0.1}, "gap_between_the_cell's_filled_and_empty_bands_at_the_k_points_run_eV": 1.958, "conduction_band_at_the_level_that_one_electron_for_each_dopant_would_reach": {"slope_over_the_undoped_band's": 0.99, "with_only_the_seven_nearest_put_down_to_the_array": 0.99, "with_the_array's_own_slowing": 0.99, "weight_kept_percent": 99, "on_the_dopant_percent": 0.4, "on_the_replaced_atom_when_undoped_percent": 0.9}, "scattering_potential_for_electrons_eV_ang3": 52.0}, "no_result": {"HSE06": "It wasn't run in this cell."}, "agreement": "The methods agree on the number of free carriers. At the undoped lattice the gap widens in r²SCAN, TASK and LAK."}, "run_times": ["PBEsol relaxation of a doped cell in VASP, 12 runs (80 atoms): 392 to 1,135 s each on 8 vCPUs (AMD EPYC, Intel Xeon).", "r²SCAN relaxation of a doped cell in VASP, 6 runs (80 to 160 atoms): 1,138 to 29,763 s each on 32 vCPUs (AMD EPYC, Intel Xeon).", "r²SCAN bands of the doped cell in VASP (160 atoms): 9,551 s on 32 vCPUs (AMD EPYC).", "r²SCAN bands of the undoped cell in VASP (160 atoms): 5,321 s on 32 vCPUs (Intel Xeon).", "TASK bands of the doped cell in VASP (160 atoms): 8,195 s on 32 vCPUs (AMD EPYC).", "TASK bands of the undoped cell in VASP (160 atoms): 5,901 s on 32 vCPUs (AMD EPYC).", "LAK bands of the doped cell in VASP (160 atoms): 7,482 s on 32 vCPUs (Intel Xeon).", "LAK bands of the undoped cell in VASP (160 atoms): 6,269 s on 32 vCPUs (AMD EPYC).", "r²SCAN stress of the doped cell in VASP (160 atoms): 8,118 s on 32 vCPUs (AMD EPYC).", "r²SCAN stress of the undoped cell in VASP (160 atoms): 5,708 s on 32 vCPUs (Intel Xeon)."]}